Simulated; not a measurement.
{"formula": "ZrSnS4", "space_group": "C2/m", "property": "relaxed structure and formation energy", "method": {"name": "r²SCAN+rVV10", "program": "dft", "known_error": "On layered crystals in our tests, it missed measured formation enthalpies by 0.08 eV per atom and volumes by 1.9% on average. Its competing phases and elements may have used one too. Put on one zero, their energies agreed within 0.13 meV per atom in nine of ten, but about one magnetic run in fifty ended in another state."}, "notes": ["A learned potential took the relaxation's first steps, and DFT finished it. No distortion of lower symmetry was looked for, except any that an order of spins or orbitals brings, so the crystal may be unstable against one.", "The values with spin–orbit coupling rest on a further run, with no atom moved. All the others leave it out.", "The hull is built from a list of measured and predicted phases of these elements, in the same method. Most of those were relaxed by a learned potential and then loosely by DFT, which in a few left the potential's cell as it was.", "In our tests the cohesive energies of 22 transition metals missed by 0.4 eV per atom on average, and a compound carries its elements' errors in proportion.", "A label such as S1 counts that element's sites, in the structure's order.", "Our list of phases has no other structure of this formula, so none was compared."], "caution": "Some of these results are doubtful; see the notes after them.", "values": {"formation_energy_eV_per_atom": -1.091, "energy_above_hull_meV_per_atom": 67, "cohesive_energy_eV_per_atom": 4.72, "band_gap_eV": 0.33, "gap_is_direct": false, "least_direct_gap_eV": 0.87, "density_g_per_cm3": 4.04, "volume_Å3_per_atom": 23.19, "magnetic_order": "none", "formation_energy_with_spin_orbit_eV_per_atom": -1.089, "band_gap_with_spin_orbit_eV": 0.33, "least_direct_gap_with_spin_orbit_eV": 0.86, "dimensions_of_bonding": 2, "is_polar": false, "nearest_neighbours_Å": {"Sn–S": 2.56, "Zr–S": 2.56}, "neighbours": {"Zr": "6 S (4 at 2.56 and 2 at 2.62 Å) [ZrS₆ octahedron]", "Sn": "6 S (4 at 2.56 and 2 at 2.61 Å) [SnS₆ octahedron]", "S1": "2 Sn at 2.56 Å and 1 Zr at 2.62 Å", "S2": "2 Zr at 2.56 Å and 1 Sn at 2.61 Å"}, "shortest_distances_of_other_pairs_Å": {"Zr–Zr": 3.66, "Sn–Sn": 3.66, "Zr–Sn": 3.69}, "lowest_mixture_of_other_formulas": [{"formula": "SnS2", "space_group": "P-3m1", "share_of_atoms": 0.5, "formation_energy_eV_per_atom": -0.521, "structure_is_from": "the Materials Project"}, {"formula": "ZrS2", "space_group": "P-3m1", "share_of_atoms": 0.5, "formation_energy_eV_per_atom": -1.796, "structure_is_from": "the Materials Project"}], "energy_above_that_mixture_meV_per_atom": 67}, "structure": {"cell": {"a": 13.367, "b": 3.657, "c": 6.417, "beta": 117.48}, "sites": [["Zr", "2a", 0, 0, 0], ["Sn", "2d", 0, 0.5, 0.5], ["S", "4i", 0.123, 0, 0.4576], ["S", "4i", 0.3773, 0, 0.0445]], "relaxed_in": "r²SCAN+rVV10", "before_relaxation": {"source": "a calculated one from the Alexandria database", "space_group": "C2/m", "cell": {"a": 14.639, "b": 3.678, "c": 6.489, "beta": 115.01}, "sites": [["Zr", "2a", 0, 0, 0], ["Sn", "2d", 0, 0.5, 0.5], ["S", "4i", 0.1106, 0, 0.4441], ["S", "4i", 0.3892, 0, 0.0552]]}}, "notes_on_the_results": {"notes": ["With a gap as narrow as this crystal's, r²SCAN+rVV10 can put the wrong valley lowest, as it does in Ge.", "Through its 6 S, Zr shares edges with 2 Zr and 4 Sn. Through its 6 S, Sn shares edges with 4 Zr and 2 Sn.", "The strongest bonds, judged by their lengths, form layers, and the shortest contact between those is S–S at 3.67 Å.", "The formation energy is relative to ω-Zr (lower in r²SCAN+rVV10 than its usual form), grey Sn and orthorhombic S₈.", "No moments survive from a start with parallel spins.", "The band gap is indirect, from Γ to a point near k = (1, 0.47, −0.5). The least direct gap lies at Γ. Here k is in the reciprocal axes of the conventional cell.", "In r²SCAN+rVV10, a gap as narrow as this crystal's is often half the real one, or less."]}, "run_times": {"relaxation_and_ground_state": ["The learned potential PET-MAD, first guess at the structure, which DFT may not use (6 atoms): 15 s on 4 vCPUs (Intel Xeon).", "r²SCAN+rVV10 single point, 3 runs (6 atoms): from 9 s (96 k-points) to 17 s (360 k-points) on 4 vCPUs (AMD EPYC), summing to 37 s.", "r²SCAN+rVV10 relaxation, 3 runs (6 atoms): from 7 s (135 k-points, 2 steps) to 13 s (288 k-points, 4 steps) on 16 vCPUs (AMD EPYC), summing to 31 s.", "r²SCAN+rVV10 single point with band energies (6 atoms, 200 k-points, bands at 242 k-points): 7 s on 16 vCPUs (AMD EPYC).", "r²SCAN+rVV10 single point with band energies (6 atoms, 200 k-points, bands at 29 k-points): 11 s on 4 vCPUs (AMD EPYC).", "r²SCAN+rVV10+SOC single point with band energies (6 atoms, 96 k-points, bands at 12 k-points): 8 s on 16 vCPUs (AMD EPYC).", "Together these used 16 vCPU-minutes."]}}